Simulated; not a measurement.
{"film": "amorphous In–Ga oxide (In:Ga = 1:2)", "defect": "one or two trapped holes", "series": "Trapped holes in amorphous In–Ga oxide (In:Ga = 1:2), from site to site", "method": "Plane-wave PAW DFT in our DFT code, at the one k-point (¼, ¼, ¼) and at the film's own fixed lattice. r²SCAN found the structures, with the middle of a smooth cutoff at 330 eV in the searches and then at 540 eV. HSE06, DD-PBE0 and HISS are single points at those structures, at 510 eV. DD-PBE0 has 1/ε∞ = 0.284 of exact exchange, by the film's calculated ε∞, and HISS is a double range-separated hybrid. An even number of electrons was relaxed without spin, and then tested for a lower magnetic state in r²SCAN, but not in the hybrids. \"HSE06, relaxed\" is no single point, but has each structure converged again in HSE06. At each charge DFT relaxed starting structures about the site. Where a first round of those gave a form of the wanted sort, with an even number of electrons, a learned potential proposed more. The lowest form of that sort was taken, which needn't be the lowest in the cell. Where hops were searched, it then settled, step by step, into any lower minimum that it reaches with its charge kept, either over less than 0.2 eV or, if that minimum is no hop away, by a way no higher than its lowest hop. The film wasn't annealed about it. No atom comes or goes, and charge 0 is the perfect film. At +2 two O are bonded, as a peroxide. The first starts lay within about 3.5 Å of the chosen O, and were followed wherever they relaxed to. At +1 one hole is trapped, within 4.2 Å of the chosen O, and may lie on other atoms. A single hole counts as trapped if two atoms have at least 0.45 of its spin in r²SCAN, by Hirshfeld's moments. r²SCAN tends to spread a hole, and to distort the film too little about it. It may find none where a hybrid would, and the hybrids' single points may bind one too weakly. That, or a missed form, would make the correlation energy U too low. So a hole was also relaxed in HSE06 directly, with the metals pushed back from one O near the defect, and the spin set there. It began from r²SCAN's lowest minimum, or from the form with no hole, and r²SCAN's starts may include its result. In \"HSE06, relaxed\", levels and comparisons between sites take the lower of the two forms, unless that hole went over 4.2 Å away. Where it's over 0.1 eV the lower, those comparisons leave out the other methods' values that involve this charge, as a film's means always do. They leave out those values in every method where HSE06's hole didn't stay at the defect, and r²SCAN's lies over 0.2 eV above one that spread or went elsewhere. A formation energy has the Fermi level at the same method's conduction edge and has Kumagai and Oba's correction for a charge's images. A level (q/q′) is the Fermi level at which those charges' lowest forms tie. Unless they say otherwise, levels are counted from the same method's conduction edge in the perfect cell, with its atoms at rest, so a positive one is in the band. The valence edge is that cell's highest filled level, and a level under it means that the holes would rather be in the band. Two charges' forms may lie at different places, and what is calculated from both then includes the energy of that move. The edges are from a 2×2×2 mesh through Γ. Electrons that spread over more than a quarter of the atoms are the band's, and give no value. Atoms' charges and spins, lengths and harmonic wavenumbers are r²SCAN's, the last with all but the defect's own atoms held. A free energy adds the ideal gases, those atoms' modes and an O₂'s spin states, less the chosen O's three modes for each O of the film that those atoms include or replace, and no other change in the film's vibrations or edges. To see whether the glass itself had relaxed, each of r²SCAN's forms was undone and relaxed, which can miss a gain. A form one hop away wasn't, and may include one. It's the end of a hop that was recorded, and others may end lower. In, Ga and Zn count as bonded to O, F or N within 2.65, 2.35 and 2.5 Å, and to Cl within 0.35 more. Two anions are bonded within 2.1 Å, or 2.3 with Cl. A metal's count of O leaves out an added O₂. Its bond to O is broken or made if it passes that length by 0.15 Å on both sides. Coordinates are in Å from the middle of the defect's anions, or from the O that has most of a lone hole, as are a form's distances to the chosen site and to other forms. The film's change leaves out any atom that is added or taken out, with its bonds.", "film's_making": "The film is modelled by 8 cubic, periodic and stoichiometric cells of 180 atoms, with no surface and no hydrogen of their own. A learned potential cooled each from a melt, at 10 K/ps from 1,900 to 700 K, at no pressure. r²SCAN relaxed the cells to zero pressure, though a cube keeps a shear stress of about 1 GPa, and aged them: it put a vacancy (neutral, and +2) or a proton at each O, or a hydride beside each metal atom, relaxed, undid that and relaxed again, and kept any form that was over 0.04 eV lower with no O–O or metal–metal bond. A wider search can still find lower ones. A sputtered or ALD film isn't made so, and its structure may differ.", "known_errors": "At 30 sites of ten such defects in three compositions, r²SCAN's search was repeated with up to twice the starts and other random shakes. Of their 55 forms, 51 kept their energy within 0.05 eV. The other four differed by 0.3 to 0.5 eV (20 to 35% of r²SCAN's mean gap), two each way, so a search can miss a lower form. In cells four times as large, relaxed again in r²SCAN at the lower cutoff and with no new search, 55 formation energies moved by 0.13 eV, and 39 levels by 0.12 (root mean squares; both about 9% of that gap). Those of charged added O, of two holes and of two trapped electrons moved by up to 0.5. One lone hole spread further there. At the same structures, 16 r²SCAN levels differed in VASP by 0.04 eV, and 47 formation energies by 0.08 (root mean squares; 3 and 6% of that gap). From each method's conduction edge, 27 two-electron levels of added O, and of N, F or Cl in an O's place, lay on average 0.60 eV higher in r²SCAN than in the RPA with G₀W₀'s edge, and 0.42 higher in HSE06 (20 and 14% of G₀W₀'s gap). DD-PBE0's and HISS's differed from the RPA's by 2 and 4% of it (root mean squares).", "lab_check": "No energy or level of this defect in an amorphous film was compared with a measurement, so those and their trends with composition are unchecked. We found no sound measured energy of a peroxide of In, Ga or Zn. In crystals, the enthalpies of making Li₂O₂, SrO₂ and BaO₂ from their metals' oxides and O₂ were compared with measured ones, at 298 K and with r²SCAN's harmonic modes. HSE06's were too high by 0.29 eV for each added O (a root mean square; 49% of their size), which misses our bar of 0.2 eV, DD-PBE0's by 49%, HISS's by 41% and r²SCAN's by 27%. HSE06's changes between metals were off by 17% of the measured changes, within our bar of 50%. In crystalline β-Ga₂O₃ a spin resonance is put down to a hole that traps itself on one O, though that is disputed. r²SCAN's search found none there, which is a miss. HSE06's direct relaxation was added after that, and so doesn't count, but traps one, with its level 0.14 eV (3% of the gap) over the valence edge. HSE06's gap of amorphous InGaZnO₄ is 21% under measured ones, and DD-PBE0's and HISS's are 8 to 9% over.", "cell": {"atoms": "In24 Ga48 O108", "side_Å": 13.1, "film's_density_g/cm³": 5.82}, "site": "cell 4, site 88, an O that was chosen for having the largest share of its cell's highest filled level in r²SCAN", "that_O_in_the_perfect_film": {"its_metals_(and_how_many_O_each_has)": "Ga at 1.85 Å (4 O), Ga at 1.89 Å (5 O), Ga at 1.92 Å (5 O)", "Bader_charge_e": -1.3, "electron's_potential_energy_over_the_mean_at_O_eV": 0.13, "atoms_within_3.5_Å_of_it_xyz": "O 0.00 0.00 0.00; Ga -1.76 0.05 -0.56; Ga -0.13 1.71 0.79; Ga 1.44 -0.96 -0.83; O -1.37 1.84 -0.87; O 1.89 -1.61 0.93; O -0.03 -1.91 -1.87; O -0.61 -1.30 2.33; O 2.45 0.60 -1.23; O 0.92 1.25 2.38; Ga 0.39 -2.61 1.50; O -2.94 0.03 0.82; O 0.94 3.07 0.06; O -2.43 -0.44 -2.21; O -1.54 2.36 1.81; Ga 2.03 2.39 -1.26; Ga 0.52 -0.28 3.42"}, "cell's_gap_eV": {"r²SCAN": 1.86, "HSE06": 2.96, "DD-PBE0": 4.0, "HISS": 3.95, "HSE06, relaxed": 3.01}, "calculated_static_permittivity_in_the_correction": 12.8, "charges": [{"charge": "+2", "starting_structures": "49, of which 2 shared their charge with a band, or had no bond to hold it", "it_is": "a peroxide ion", "bonds": ["O–O at 1.468 Å"], "its_anions": [{"atom": "O", "its_metals_(and_how_many_O_each_has)": "Ga at 1.95 Å (4 O), Ga at 2.00 Å (4 O)", "Bader_charge_e": -0.74}, {"atom": "O", "its_metals_(and_how_many_O_each_has)": "Ga at 2.04 Å (5 O), In at 2.20 Å (5 O)", "Bader_charge_e": -0.67}], "from_the_chosen_site_Å": 2.14, "film's_change": {"furthest_move": "O by 1.44 Å", "move_over_0.5_Å": "2 O", "bonds_broken": "2 Ga–O"}, "atoms_within_3.5_Å_xyz": "O 0.07 0.43 0.59; O -0.07 -0.43 -0.59; Ga 2.04 0.73 0.69; Ga -1.58 1.42 0.92; Ga -0.89 -2.27 -0.22; In -0.84 0.71 -2.31; O -2.23 1.20 -0.81; O -0.19 -2.15 1.55; O 2.66 -0.76 -0.12; Ga 0.52 -0.93 2.78; O 2.06 0.23 2.45; O 0.14 -2.70 -1.77; O -2.61 -1.71 -0.84; O -0.85 3.13 0.68; O 0.77 2.05 -2.53; In 2.04 -1.68 -2.10; O 0.37 -0.72 -3.39; O -0.46 0.51 3.43", "its_own_atoms'_wavenumbers_cm⁻¹": [887, 551, 468, 342, 332, 248], "formation_energy_eV": {"r²SCAN": 3.15, "HSE06": 3.51, "DD-PBE0": 4.41, "HISS": 4.42, "HSE06, relaxed": 3.57}, "of_which_the_images'_correction_in_r²SCAN_eV": 0.46}, {"charge": "+1", "starting_structures": "11", "atoms_with_at_least_0.1_of_the_hole's_spin": [{"atom": "O", "its_metals_(and_how_many_O_each_has)": "Ga at 1.89 Å (4 O), Ga at 1.94 Å (5 O)", "Bader_charge_e": -0.87, "spin": 0.68}, {"atom": "O", "its_metals_(and_how_many_O_each_has)": "Ga at 1.86 Å (5 O), Ga at 1.99 Å (6 O), In at 2.10 Å (5 O)", "Bader_charge_e": -1.17, "spin": 0.23, "from_the_first_Å": 2.36}], "from_the_chosen_site_Å": 3.02, "film's_change": {"furthest_move": "Ga by 0.67 Å", "move_over_0.5_Å": "1 Ga and 2 O", "bonds_broken": "2 Ga–O", "bonds_made": "1 Ga–O"}, "atoms_within_3.5_Å_xyz": "O 0.00 0.00 0.00; Ga 0.07 -1.85 0.37; Ga -1.03 0.65 -1.52; O -1.74 0.82 1.37; O -0.83 2.32 -0.81; O 1.90 -1.77 0.68; O -0.51 -2.43 -1.28; Ga 2.00 -0.41 1.92; O 0.51 0.22 2.76; O 0.50 0.60 -2.72; O -2.56 -0.35 -1.20; O -0.94 -2.07 1.84; Ga -1.04 2.52 1.12; O 2.85 0.95 0.95; Ga -1.40 -0.46 2.85; O 0.67 3.08 1.49", "formation_energy_eV": {"r²SCAN": 1.82, "HSE06": 2.19, "DD-PBE0": 2.64, "HISS": 2.67, "HSE06, relaxed": 2.21}, "of_which_the_images'_correction_in_r²SCAN_eV": 0.1, "the_hole_as_it_relaxed_in_HSE06_directly,_with_that_method's_lengths_and_spins": {"atoms_with_at_least_0.1_of_the_hole's_spin": [{"atom": "O", "its_metals_(and_how_many_O_each_has)": "Ga at 1.91 Å (4 O), Ga at 1.97 Å (5 O)", "spin": 0.79}, {"atom": "O", "its_metals_(and_how_many_O_each_has)": "Ga at 1.85 Å (5 O), Ga at 1.98 Å (6 O), In at 2.08 Å (5 O)", "spin": 0.13, "from_the_first_Å": 2.44}], "from_the_chosen_site_Å": 3.01, "from_the_other_charges'_forms_Å": {"+2": 4.1}, "film's_change": {"furthest_move": "Ga by 0.71 Å", "move_over_0.5_Å": "1 Ga and 2 O", "bonds_broken": "3 Ga–O", "bonds_made": "1 In–O and 1 Ga–O"}, "formation_energy_eV": {"HSE06, relaxed": 2.21}}}], "between_the_charges'_forms_in_r²SCAN_Å": {"+2 and +1": 4.1}, "levels_from_the_conduction_edge_eV": {"(+2/0)": {"r²SCAN": -1.58, "HSE06": -1.76, "DD-PBE0": -2.2, "HISS": -2.21, "HSE06, relaxed": -1.78}, "(+2/+1)": {"r²SCAN": -1.33, "HSE06": -1.32, "DD-PBE0": -1.77, "HISS": -1.75, "HSE06, relaxed": -1.35}, "(+1/0)": {"r²SCAN": -1.82, "HSE06": -2.19, "DD-PBE0": -2.64, "HISS": -2.67, "HSE06, relaxed": -2.21}}, "those_levels_over_the_valence_edge_eV": {"(+2/0)": {"r²SCAN": 0.29, "HSE06": 1.2, "DD-PBE0": 1.8, "HISS": 1.74, "HSE06, relaxed": 1.22}, "(+2/+1)": {"r²SCAN": 0.53, "HSE06": 1.64, "DD-PBE0": 2.23, "HISS": 2.2, "HSE06, relaxed": 1.65}, "(+1/0)": {"r²SCAN": 0.04, "HSE06": 0.77, "DD-PBE0": 1.36, "HISS": 1.28, "HSE06, relaxed": 0.79}}, "correlation_energy_U,_the_second_electron's_level_less_the_first's_eV": {"r²SCAN": -0.49, "HSE06": -0.87, "DD-PBE0": -0.87, "HISS": -0.92, "HSE06, relaxed": -0.86}, "note_on_the_runs": "A run of rough relaxations has up to four, with the time of all and the steps of the longest.", "run_times": ["rough r²SCAN relaxations of a search, in our DFT code, 26 runs (180 atoms): 151 to 1,629 s each on 4 vCPUs (AMD EPYC, Intel Xeon).", "relaxations with a learned potential, and not DFT (180 atoms): 8 s on one shared H100.", "r²SCAN relaxation and single point, in our DFT code, 2 runs (180 atoms): 198 to 343 s each on 8 vCPUs (AMD EPYC).", "single points in HSE06, DD-PBE0, HISS, with the search for lower states, in our DFT code, 2 runs (180 atoms): 40 to 100 s each on one H100.", "HSE06 relaxation and single point, in our DFT code, 3 runs (180 atoms): 22 to 50 s each on one H100.", "r²SCAN force constants by finite differences, in our DFT code, 2 runs (180 atoms): 204 to 1,250 s each on 8 vCPUs (AMD EPYC, Intel Xeon).", "r²SCAN relaxation and single point, in our DFT code (180 atoms): 12 s on one H200.", "rough r²SCAN relaxations of a search, in our DFT code (180 atoms): 8 s on one H200.", "single points in HSE06, DD-PBE0, HISS, with the search for lower states, in our DFT code (180 atoms): 38 s on one H200.", "HSE06 relaxation and single point, in our DFT code (180 atoms): 19 s on one H200.", "single points in r²SCAN, HSE06, DD-PBE0, HISS, with the search for lower states, in our DFT code (180 atoms): 125 s on one H200.", "single points in HSE06, with the search for lower states, in our DFT code (180 atoms): 38 s on one H200."]}